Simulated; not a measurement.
{"formula": "Fr2NaYCl6", "space_group": "Fm-3m", "property": "band gap", "method": {"name": "HSE06, without phonons or spin–orbit coupling, but for the values that name the coupling", "program": "dft"}, "notes": ["The change that spin–orbit coupling makes to the gap is from HSE06 made self-consistent with it.", "The remaining notes are on the crystal's structure and ground state.", "Nearly all the compounds of Fr from which the hull is built are copies of like elements' compounds, so a missing competing phase is likelier than usual."], "structure": {"cell": {"a": 10.702}, "sites": [["Fr", "8c", 0.25, 0.25, 0.25], ["Na", "4a", 0, 0, 0], ["Y", "4b", 0.5, 0.5, 0.5], ["Cl", "24e", 0.2548, 0, 0]], "relaxed_in": "r²SCAN+rVV10", "starting_structure": "a guess, made by putting other elements into another crystal's structure, with its cell estimated from like compounds, by learned potentials and a fit to DFT's volumes"}, "values": {"band_gap_eV": 6.53, "gap_type": "direct", "valence_top_at": "Γ", "conduction_bottom_at": "Γ", "least_direct_gap_eV": 6.53, "band_gap_with_spin_orbit_eV": 6.49, "least_direct_gap_with_spin_orbit_eV": 6.49}, "ground_state": {"method": "r²SCAN+rVV10", "program": "dft", "energy_above_hull_meV_per_atom": 0, "band_gap_eV": 5.61, "band_gap_with_spin_orbit_eV": 5.57, "magnetic_order": "none"}, "notes_on_the_results": {"on_the_method": {"known_error": "In our tests on 19 halides to which it gave over 6 eV, HSE06 was 2 eV narrower than the measured gap on average."}}, "run_times": {"this_property": ["HSE06 single point with band energies (10 atoms, 16 k-points, bands at 2 k-points): 8 s on 16 vCPUs (Intel Xeon).", "HSE06 single point (10 atoms, 16 k-points): 9 s on 16 vCPUs (Intel Xeon).", "HSE06+SOC single point (10 atoms, 16 k-points): 2.2 min on 32 vCPUs (Intel Xeon).", "Together these used 74 vCPU-minutes."]}}